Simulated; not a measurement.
{"formula": "LiV3O8", "space_group": "P2_1/m", "property": "the phonon spectrum, its stability, and the vibrational entropy and zero-point energy", "method": {"name": "harmonic phonons, starting from the crystal as relaxed in r²SCAN", "program": "dft", "settings": {"functional": "PBEsol"}, "run_in": "PBEsol", "as_run": ["The crystal was first relaxed again in that method, from 11.22 to 11.23 Å³ per atom.", "The LO–TO splitting is from Born charges and ε∞ found by perturbation theory with PBEsol."], "by_quantity": ["highest phonon at Γ without LO–TO splitting: PBEsol, harmonic, on the crystal relaxed again in that"], "in_general": "Force constants come from frozen waves, after relaxing the crystal again if the functional is another, and the LO–TO splitting from Born charges. Anharmonicity is left out, so a structure that heat keeps stable can have imaginary modes. Soft modes depend strongly on the cell, and therefore on the functional. Nine in ten simple crystals' entropies lie within 6% of measured ones (76 tests; CRC Handbook; Robie and Hemingway, 1995). The DFT code gives the forces and Born charges. Our own scripts find the force constants and frequencies at the calculated wavevectors. phonopy interpolates between them, and the scripts sum over its modes."}, "caution": "Some of these results are doubtful; see the notes after them.", "values": {"has_no_imaginary_phonon_by_PBEsol": null, "lowest_optical_phonon_at_Γ_(negative_if_imaginary)_by_PBEsol_in_cm⁻¹": 18, "highest_phonon_at_Γ_without_the_LO_shift_by_PBEsol_in_cm⁻¹": 1038, "lowest_phonon_among_the_waves_that_double_the_cell_(negative_if_imaginary)_by_PBEsol_in_cm⁻¹": -9, "most_imaginary_phonon_(negative_or_0_if_there_is_none)_by_PBEsol_in_cm⁻¹": null, "top_of_the_phonon_spectrum_by_PBEsol_in_cm⁻¹": 1042, "mean_phonon_frequency_by_PBEsol_in_cm⁻¹": null, "ratio_of_the_lowest_phonon_gap's_upper_edge_to_its_lower_(1_if_there_is_no_gap)_by_PBEsol": null, "zero-point_energy_by_PBEsol_in_meV_per_atom": null, "vibrational_entropy_at_298_K_by_PBEsol_in_J/(K·mol_of_atoms)": null, "harmonic_heat_capacity_at_298_K_by_PBEsol_in_J/(K·mol_of_atoms)": null}, "structure": {"cell": {"a": 6.687, "b": 3.547, "c": 11.736, "beta": 104.67}, "sites": [["Li", "2e", 0.1839, 0.25, 0.1818], ["V", "2e", 0.6964, 0.25, 0.0381], ["V", "2e", 0.7304, 0.25, 0.3069], ["V", "2e", 0.8691, 0.25, 0.5808], ["O", "2e", 0.0527, 0.25, 0.4286], ["O", "2e", 0.1809, 0.25, 0.6758], ["O", "2e", 0.3928, 0.25, 0.9589], ["O", "2e", 0.5043, 0.25, 0.22], ["O", "2e", 0.6695, 0.25, 0.4506], ["O", "2e", 0.7628, 0.25, 0.6884], ["O", "2e", 0.8224, 0.25, 0.938], ["O", "2e", 0.8738, 0.25, 0.1731]], "relaxed_in": "r²SCAN", "starting_structure": "a calculated one from the Materials Project"}, "notes_on_the_results": {"notes": ["Harmonic phonons with PBEsol, by frozen waves at 8 distinct wavevectors, interpolated by phonopy from a superlattice that is at least 7 Å across. One more wave was calculated, where the interpolation was imaginary. The crystal was first relaxed again in that method, from 11.22 to 11.23 Å³ per atom. The calculation is without spin, as the crystal had no moments in r²SCAN. The LO–TO splitting is from Born charges and ε∞ found by perturbation theory with PBEsol.", "Structure in PBEsol: {\"group\": \"P2_1/m\", \"cell\": {\"a\": 6.715, \"b\": 3.548, \"c\": 11.691, \"beta\": 104.66}, \"sites\": [[\"Li\", \"2e\", 0.1827, 0.25, 0.1823], [\"V\", \"2e\", 0.6945, 0.25, 0.0387], [\"V\", \"2e\", 0.7298, 0.25, 0.3074], [\"V\", \"2e\", 0.8735, 0.25, 0.5812], [\"O\", \"2e\", 0.0506, 0.25, 0.429], [\"O\", \"2e\", 0.1828, 0.25, 0.6751], [\"O\", \"2e\", 0.3939, 0.25, 0.9587], [\"O\", \"2e\", 0.5028, 0.25, 0.2211], [\"O\", \"2e\", 0.6718, 0.25, 0.4522], [\"O\", \"2e\", 0.7698, 0.25, 0.6907], [\"O\", \"2e\", 0.822, 0.25, 0.9389], [\"O\", \"2e\", 0.8718, 0.25, 0.1744]]} Neighbours: Li has 6 O at 2.07 to 2.28 Å [LiO₆ octahedron, uneven bonds, angles 77 to 103°]. V1 has 5 O at 1.61 to 2.00 Å [distorted VO₅ square pyramid]. V2 has 6 O (1 at 1.60 and 5 at 1.83 to 2.26 Å) [VO₆ octahedron, uneven bonds, angles 73 to 107°]. V3 has 6 O (4 at 1.60 to 1.86, 1 at 2.09 and 1 at 2.38 Å) [VO₆ octahedron, uneven bonds, angles 76 to 107°]. O1 has 4 V (2 at 1.86, 1 at 2.26 and 1 at 2.38 Å, the nearest two 145° apart). O2 has 3 V (2 at 1.86 and 1 at 2.09 Å, the nearest two 144° apart). O3 has 3 V (2 at 1.87 and 1 at 2.00 Å). O4 has 1 V at 1.60 Å and 1 Li at 2.08 Å. O5 has 2 V at 1.75 and 1.83 Å (120° apart). O6 and O7 have 1 V at 1.60 to 1.61 Å and 2 Li at 2.26 to 2.28 Å. O8 has 2 V at 1.73 and 2.02 Å and 1 Li at 2.07 Å. The shortest V–V distance is 3.09 Å, Li–V 3.28 Å and Li–Li 3.55 Å.", "Stability: not settled. The lowest mode is 9i cm⁻¹ at q = (1/2, 0, 1/2). That is within the calculation's noise of zero. It has 86% of its kinetic energy on Li, and moves the atoms mostly along b. Li moves furthest. Here q is in the reciprocal axes of the conventional cell.", "At Γ the optical modes are at 18, 23, 51, 68, 69, 80, 93, 121, 137, 141, 147, 167, 183, 187, 192, 204, 211, 213, 215, 224, 234, 234, 236, 238, 251, 254, 254, 260, 265, 273, 276, 276, 299, 306, 308, 309, 312, 318, 324, 324, 344, 377, 379, 436, 444, 462, 467, 469, 496, 507, 514, 523, 534, 563, 590, 620, 621, 656, 716, 718, 729, 796, 818, 960, 973, 986, 996, 1027 and 1038 cm⁻¹. That is without the field of a longitudinal wave, with which the highest is 1041 cm⁻¹. No mode elsewhere is higher.", "On the zone's boundary, where a wave doubles the cell, the lowest mode at each point is 9i cm⁻¹ at q = (1/2, 0, 1/2), 10 cm⁻¹ at q = (1/2, 0, 0), 17 cm⁻¹ at q = (0, 0, 1/2), 87 cm⁻¹ at q = (1/2, 1/2, 1/2), 91 cm⁻¹ at q = (1/2, 1/2, 0), 101 cm⁻¹ at q = (0, 1/2, 0) and 101 cm⁻¹ at q = (0, 1/2, 1/2).", "The following don't count as values, since they need every mode to be real, which is in doubt. With every imaginary mode, which is 0.4% of all, taken as a real one of the same size, the sums over the zone give a mean frequency of 397 cm⁻¹, a zero-point energy of 73.8 meV per atom, and at 298 K an entropy of 18.9 and a heat capacity of 18.3 J/(K·mol of atoms). The lowest gap in the spectrum runs from 833 to 955 cm⁻¹.", "Dispersion: every mode's frequency in cm⁻¹ along three lines from Γ, in the reciprocal axes of the conventional cell, up to the wave that doubles the primitive cell. A point with * is interpolated. At ζ = 0 the modes have the field of a long wave along that line. On a superlattice under 10 Å across, a low mode with * can be off by half or more, as one was in HfVGe. A mode with * that lies below the lowest calculated one may be the interpolation's own error.", "Along (ζ, 0, 0), ζ = 0: 0 (×3), 18, 23, 51, 68, 69, 80, 93, 121, 137, 142, 147, 167, 185, 187, 192, 204, 211, 215, 223, 224, 234, 234, 236, 238, 251, 254, 254, 260, 265, 273, 276, 276, 299, 306, 308, 309, 312, 320, 324, 344, 369, 379, 404, 436, 446, 462, 467, 478, 496, 507, 518, 523, 534, 565, 604, 620, 621, 656, 716, 729, 753, 796, 818, 964, 973, 996, 1006, 1038, 1041; ζ = 1/4*: 14, 21, 28, 35, 39, 55, 71, 71, 89, 97, 113, 134, 136, 153, 162, 181, 188, 191, 206, 206, 215, 220, 228, 232, 233, 236, 238, 245, 253, 256, 262, 268, 271, 274, 283, 300, 302, 308, 309, 312, 316, 321, 341, 359, 376, 407, 432, 448, 462, 466, 477, 485, 507, 523, 524, 538, 571, 608, 618, 621, 656, 723, 729, 750, 791, 811, 967, 972, 999, 1011, 1034, 1039; ζ = 1/2: 10, 20, 55, 56, 58, 68, 69, 77, 80, 101, 119, 134, 135, 157, 157, 171, 186, 193, 200, 209, 209, 221, 226, 229, 232, 235, 238, 247, 254, 256, 264, 266, 271, 275, 285, 297, 301, 302, 308, 309, 320, 321, 334, 349, 385, 400, 427, 451, 462, 465, 476, 480, 507, 523, 525, 542, 578, 608, 618, 621, 656, 729, 729, 751, 780, 806, 968, 973, 1002, 1022, 1025, 1035.", "Along (0, ζ, 0), ζ = 0: 0 (×3), 18, 30, 51, 69, 79, 80, 111, 121, 137, 141, 147, 167, 183, 187, 192, 211, 213, 215, 223, 224, 234, 234, 236, 244, 254, 254, 260, 265, 273, 276, 276, 297, 299, 306, 308, 312, 318, 324, 324, 336, 344, 377, 379, 436, 444, 467, 469, 496, 503, 507, 514, 534, 563, 590, 620, 620, 656, 716, 718, 729, 796, 818, 829, 960, 973, 986, 996, 1027, 1038; ζ = 1/12*: 45i, 23, 46, 49, 65, 73, 78, 97 (×2), 123, 136, 149, 151, 161, 181, 185, 185, 191, 206, 210, 211, 222, 229, 229, 237, 241, 254, 260, 260, 262, 265, 272, 279, 282, 290, 299, 301, 306, 317, 318, 324, 330, 336, 356, 376, 378, 430, 440, 449, 459, 488, 503, 507, 517, 562, 564, 586, 597, 637, 670, 713, 726, 743, 796, 818, 831, 959, 973, 986, 995, 1024, 1036; ζ = 1/4*: 56, 80, 89, 97, 101, 107, 125, 131, 134, 154, 157, 167, 173, 178, 183, 198, 198, 203, 208, 214, 217, 218, 228, 231, 233, 250, 251, 254, 261, 268, 286, 304, 306, 309, 313, 322, 328, 339, 349, 352, 359, 362, 372, 381 (×2), 401, 408, 418, 430, 439, 460, 468, 492, 510, 521, 534, 608, 621, 669, 699, 735, 772, 780, 800, 822, 831, 956, 969, 983, 989, 1009, 1020; ζ = 1/2: 101 (×2), 114 (×2), 127 (×2), 139 (×2), 157 (×2), 163 (×2), 173 (×2), 188 (×2), 203 (×2), 209 (×2), 218 (×2), 228 (×2), 240 (×2), 245 (×2), 262 (×2), 302 (×2), 325 (×2), 342 (×2), 349 (×2), 381 (×2), 393 (×2), 410 (×2), 428 (×2), 446 (×2), 449 (×2), 471 (×2), 476 (×2), 484 (×2), 619 (×2), 694 (×2), 787 (×2), 797 (×2), 822 (×2), 959 (×2), 990 (×2), 992 (×2).", "Along (0, 0, ζ), ζ = 0: 0 (×3), 18, 23, 51, 68, 69, 80, 93, 121, 137, 142, 147, 167, 187, 190, 204, 208, 211, 215, 224, 234, 234, 236, 238, 247, 251, 254, 257, 260, 265, 276, 276, 282, 299, 306, 308, 309, 313, 324, 324, 344, 377, 379, 407, 436, 457, 462, 467, 476, 496, 507, 515, 523, 534, 576, 594, 620, 621, 656, 716, 729, 796, 802, 825, 973, 984, 996, 1001, 1038, 1038; ζ = 1/4*: 17, 19, 24, 26, 50, 51, 57, 66, 91, 92, 117, 136, 137, 146, 167, 184, 193, 203, 204, 209, 217, 223, 233, 234, 238, 238, 244, 252, 254, 254, 261, 262, 275, 280, 288, 299, 305, 307, 309, 315, 320, 328, 345, 376, 377, 406, 437, 457, 462, 469, 478, 492, 507, 514, 523, 535, 577, 592, 621, 621, 656, 716, 729, 796, 802, 825, 974, 983, 996, 1001, 1037, 1038; ζ = 1/2: 17, 25, 37, 41, 42, 50, 63, 82, 88, 97, 105, 133, 137, 144, 167, 182, 192, 203, 206, 208, 216, 224, 232, 234, 235, 238, 246, 249, 251, 256, 260, 263, 275, 283, 296, 299, 300, 307, 309, 316, 319, 331, 347, 372, 377, 406, 437, 457, 462, 470, 484, 484, 507, 514, 523, 537, 579, 590, 621, 621, 656, 717, 729, 795, 803, 825, 975, 981, 997, 1001, 1037, 1038."], "on_the_method": {"caveats": ["Harmonic phonons with PBEsol, by frozen waves at 8 distinct wavevectors, interpolated by phonopy from a superlattice that is at least 7 Å across. One more wave was calculated, where the interpolation was imaginary.", "Stability: not settled.", "The following don't count as values, since they need every mode to be real, which is in doubt. With every imaginary mode, which is 0.4% of all, taken as a real one of the same size, the sums over the zone give a mean frequency of 397 cm⁻¹, a zero-point energy of 73.8 meV per atom, and at 298 K an entropy of 18.9 and a heat capacity of 18.3 J/(K·mol of atoms).", "Dispersion: every mode's frequency in cm⁻¹ along three lines from Γ, in the reciprocal axes of the conventional cell, up to the wave that doubles the primitive cell. A point with * is interpolated. At ζ = 0 the modes have the field of a long wave along that line. On a superlattice under 10 Å across, a low mode with * can be off by half or more, as one was in HfVGe. A mode with * that lies below the lowest calculated one may be the interpolation's own error."]}}, "run_times": {"this_calculation": ["PBEsol single point, 4 runs (24 atoms): from 11 s (40 k-points) to 34 s (96 k-points) on 4 vCPUs (AMD EPYC), summing to 84 s.", "PBEsol single point, 228 runs: from 8 s (24 atoms, 96 k-points) to 5.1 min (192 atoms, 12 k-points) on 16 vCPUs, summing to 2.8 h.", "PBEsol relaxation (24 atoms, 40 k-points, 8 steps): 14 s on 16 vCPUs (Intel Xeon).", "PBEsol single point with band energies (24 atoms, 40 k-points, bands at 100 k-points): 12 s on 16 vCPUs (Intel Xeon).", "PBEsol single point with band energies (24 atoms, 40 k-points, bands at 32 k-points): 12 s on 4 vCPUs (AMD EPYC).", "PBEsol DFPT permittivity and Born charges with their ground state (24 atoms, 60 k-points, further k-points of its own for the field's response): 23 s on 16 vCPUs (Intel Xeon).", "phonopy, phonon spectrum and thermal properties from given force constants (24 atoms): 8 s on 4 vCPUs (AMD EPYC).", "phonopy, phonon dispersion from given force constants (24 atoms): 2 s on 4 vCPUs (AMD EPYC).", "Together these used 45 vCPU-hours."]}}